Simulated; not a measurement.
{"property": "capture of carriers at a defect's level", "host": "Hf₀.₅Zr₀.₅O₂ in hafnia's polar orthorhombic form, with Hf and Zr in alternate (001) planes", "formula": "HfZrO4", "space_group": "Pc", "defect": "Sr on a site of Hf next to Ti on a site of Hf", "symbol": "Sr_Hf–Ti_Hf", "level": "(0/-1)", "method": "Every value is calculated by DFT, and not measured, in our plane-wave PAW DFT code. Each is under its method's name: the screened hybrid HSE06; DD-r²SCAN, which is r²SCAN with a share of 1/ε∞ = 0.205 of unscreened exact exchange; the middle-range hybrid HISS; or plain r²SCAN, whose gap is too narrow. The cell has 144 sites, on r²SCAN's lattice, with one mean-value k-point and smooth cutoffs centred on 510 eV (HSE06 and HISS) and 540 eV (DD-r²SCAN and r²SCAN). Each charge's start came from a search of many sites, shapes and spins in r²SCAN and HSE06, on an earlier build. HSE06 relaxed those starts. To find two states that a downhill path joins, one charge's structure is then given the other charge and relaxed. Each method relaxed both states at those spins, and followed each along the line through the minima, with closed shells kept unpolarised. Lower electronic states were searched for at both minima's structures, and not at the other points. The points take a looser SCF tolerance than the default, which moved a test's energy by under 0.2 meV. Where the carrier leaves its orbital on the defect, the difference of the two curves is extended as a straight line. Levels have Kumagai and Oba's correction (Phys. Rev. B 89, 195205), and count from that method's own band edges. The ions beyond the cell are added, as a second vibration that a point charge displaces, to the relaxation energies, Huang–Rhys factors, light, barriers and cross-sections. Cross-sections follow Alkauskas, Yan and Van de Walle (Phys. Rev. B 90, 075202), on each method's anharmonic curves. All take HSE06's electron–phonon coupling with the bands within 26 meV of the edge, uncorrected for the cell's charge, and a point charge's Sommerfeld factor at HSE06's harmonic mean mass. That analysis is by our own code. There is no spin–orbit coupling, dispersion term, vibrational entropy or narrowing of the gap by vibrations.", "lab_check": {"result": "This kind missed most of the marks that were set before it was compared with measurements. Only its levels passed. The figures are HSE06's, mostly for Si, Ge and GaN, and no gate oxide or silicon nitride was checked.", "levels": "Passed in HSE06 and DD-r²SCAN, and missed in the other two. 55 of 57 were found, and missed by 0.13 eV on average (10% of the gap), and by up to 0.67. DD-r²SCAN's missed by 0.13, HISS's by 0.18 and r²SCAN's by 0.28. Differences within a host missed by 0.14 eV, which is 90% of their mean size, though those over 0.2 eV had the right sign in 93% of pairs. The only three in oxides (Ga₂O₃ and ZnO) were all about 0.4 eV too shallow (34 to 71% of their depth). HSE06's gaps of GaN and AlN are 8% too narrow, and the other hybrids' 5 to 16% too wide. Oxides' gaps may be further off.", "relaxation_energies": "Missed. 20 were too large by 0.17 eV on average (53% of the measured mean), as an offset and not a factor, and the other hybrids' were larger still. In GaN about 0.07 eV of that comes from how the measured ones are defined. Changes within a host were good to 28%, and those over 0.1 eV had the right sign in 96% of pairs. Ten phonon energies were 37% too low, largely as they leave out the ions beyond the cell.", "light": "Missed. All 16 energies were too low, by 0.45 eV on average (17%; DD-r²SCAN's missed by 12% and HISS's by 11%) and by up to 1.3 in ZnO, though changes over 0.2 eV within a host all had the right sign. Ten widths in GaN were within 11% on average, but their order was unreliable.", "cross_sections": "Missed badly. 30 of 44 got a value. The 16 that release under three times their relaxation energy were off by a median factor of 10, and by up to 10⁵. The other 14 were off by a median factor of about 6,000, and by up to 10¹⁰ or more, nearly all too low, as were all 7 at attractive centres.", "barriers": "Missed. The cross-sections' own had a value for only 11, which missed by 0.02 eV on average, or as much as their size. Of the 16 classical barriers on the curves, 8 were under 0.1 eV, and the rest were 0.12 to 2.3 eV. So a high barrier or a small cross-section here doesn't show that the real capture is slow."}, "known_error": "A random sample, of 69 levels of 25 defects, was repeated in HSE06 in a cell about twice as large, at one k-point. In gaps over 2 eV the levels moved by 0.3% of the gap on average, the relaxation energies by 1.5% of their mean and the barriers by 5% of theirs. In narrower gaps those were 1.3%, 7% and 27%, the last mostly in a few cases. Cross-sections typically moved under twofold, but at worst by over 10⁵ (in Ge). By the later, fuller set of those repeats, about one in nine distances between the minima, and one in seven Huang–Rhys factors, moved by 10% or more. Searching 26 crossings in all coordinates changed their barriers by about 20% of their mean, and lowered 5 by over 0.1 eV. In a small cell, VASP's HSE06 repeated 172 sums of the two relaxation energies to 0.3% of their mean in the wider gaps, and to 0.5% in the narrower. In one more it ended in another electronic state, and was 55% higher. A barrier that rests on an extended curve is rough. Searching 61 defects again, with three times the random moves, found a lower state at 7 of their 183 stable charges (4%).", "definitions": "Q is the mass-weighted distance along the straight line from the higher charge's minimum (x = 0) to the lower's (x = 1). A charge's relaxation energy is its energy at the other's structure above its own minimum. Its phonon energy is from the cell's curvature along Q about that minimum, and its Huang–Rhys factor counts the phonons in its relaxation. A barrier on the curves is the least classical energy at which the two states meet, with the carrier at its band's edge. Tunnelling or a crossing off the line can make a real activation energy far lower, and a repulsive centre's field adds to it. Marcus's is (released − λ)²/4λ, for the mean relaxation energy λ, where the two are within twofold. A capture is inverted if it releases more than the final charge's relaxation energy. Light's energies are vertical ones, between the level and that band's edge. They're given where they lie in the gap and both charges keep the carrier on the defect, and don't show that it glows. A width is at half height, for a Gaussian. It takes one vibration along the line for all those in the cell, and so is narrower than they would give wherever soft and stiff ones both take part. A cross-section is for direct capture by many phonons alone, into one final structure, and is the coefficient over √(3kT/m), with the density-of-states mass. It leaves out capture through excited or hydrogen-like states, other vibrations, Auger capture and light, so a real one can be far larger. The carrier is taken to be in its band, though many oxides trap holes by themselves. A host's atom between the sites, with an empty site beside it, has sometimes just swung aside by about 1 Å, with its bonds whole. A small v is a vacancy.", "notes_with_values_in_HSE06_unless_they_name_another_method": ["In this host HSE06 traps a hole with no defect, about 0.35 eV from its band's edge. So a defect binds one only by as much as its level is deeper than that.", "Some of these results are doubtful; see the notes after them."], "band_gap_eV": {"HSE06": 5.62, "DD-r²SCAN": 6.33, "HISS": 6.49, "r²SCAN": 4.47}, "level_above_valence_band_eV": {"HSE06": 3.53, "DD-r²SCAN": 3.79, "HISS": 3.73, "r²SCAN": 0.76}, "distance_between_the_minima_u½Å": {"HSE06": 1.58, "DD-r²SCAN": 1.62, "HISS": 1.68, "r²SCAN": 4.17}, "longest_move_of_an_atom_Å": {"HSE06": 0.14, "DD-r²SCAN": 0.14, "HISS": 0.14, "r²SCAN": 0.47}, "part_of_each_relaxation_energy_from_ions_beyond_the_cell_eV": 0.29, "states": [{"charge": 0, "net_spin_μB": 0, "structure_in_HSE06": "One O lies between the sites, with 1 O at 1.44 Å, 1 Ti at 2.02 Å, 1 Zr at 2.23 Å and 1 Sr at 2.84 Å. One Sr lies 0.31 Å from a 7-fold site of Hf, with 8 O at 2.34 to 2.84 Å. One Ti lies 0.66 Å from a 7-fold site of Hf, with 7 O at 1.82 to 2.59 Å. A 3-fold site of O is empty, 1.12 Å from the O, 1.76 Å from the Sr and 2.53 Å from the Ti.", "relaxation_energy_eV": {"HSE06": 1.01, "DD-r²SCAN": 1.04, "HISS": 1.13, "r²SCAN": 1.44}, "phonon_energy_meV": {"HSE06": 52, "DD-r²SCAN": 52, "HISS": 53, "r²SCAN": 51}, "Huang_Rhys_factor": {"HSE06": 18.0, "DD-r²SCAN": 18.0, "HISS": 19.0, "r²SCAN": 26.0}}, {"charge": -1, "net_spin_μB": 1, "structure_in_HSE06": "One O lies between the sites, with 1 O at 1.45 Å, 1 Ti at 2.06 Å, 1 Zr at 2.18 Å and 1 Sr at 2.79 Å. One Sr lies 0.34 Å from a 7-fold site of Hf, with 8 O at 2.33 to 2.90 Å. One Ti lies 0.60 Å from a 7-fold site of Hf, with 7 O at 1.89 to 2.59 Å. A 3-fold site of O is empty, 1.10 Å from the O, 1.73 Å from the Sr and 2.52 Å from the Ti.", "relaxation_energy_eV": {"HSE06": 1.03, "DD-r²SCAN": 1.07, "HISS": 1.17, "r²SCAN": 3.08}, "phonon_energy_meV": {"HSE06": 49, "DD-r²SCAN": 49, "HISS": 49, "r²SCAN": 34}, "Huang_Rhys_factor": {"HSE06": 19.0, "DD-r²SCAN": 20.0, "HISS": 21.0, "r²SCAN": 86.0}}], "electron_capture": {"reaction": "Sr_Hf–Ti_Hf(0) + e⁻ → Sr_Hf–Ti_Hf(-1)", "centre": "neutral", "energy_released_eV": {"HSE06": 2.09, "DD-r²SCAN": 2.54, "HISS": 2.76, "r²SCAN": 3.71}, "barrier_rests_on_an_extended_curve_in": "HSE06 and r²SCAN", "barrier_on_the_curves_eV": {"r²SCAN": 0.0}, "Marcus's_barrier_eV": {"HSE06": 0.28, "DD-r²SCAN": 0.52, "HISS": 0.57}, "emitted_light_eV": {"HSE06": 1.05, "DD-r²SCAN": 1.47, "HISS": 1.6, "r²SCAN": 0.63}, "its_width_at_0_K_eV": {"HSE06": 0.58, "DD-r²SCAN": 0.59, "HISS": 0.62}, "absorbed_light_that_frees_the_carrier_eV": {"HSE06": 3.1, "DD-r²SCAN": 3.58, "HISS": 3.89}, "doubts_on_the_cross_section": "With the coupling at Sr_Hf–Ti_Hf(0) instead, HSE06 gives 1.9e-18 cm².", "direct_multiphonon_cross_section_at_300_K_cm²": {"HSE06": 2.1e-17, "DD-r²SCAN": 2e-19, "HISS": 1.3e-19}, "its_range_among_the_hybrids_in_decades": 2.2, "in_HSE06": {"coupling_eV_per_u½Å": 0.031, "coupling_taken_at": "Sr_Hf–Ti_Hf(-1)", "Sommerfeld_factor_at_300_K": 1.0, "coefficient_at_300_K_cm³_per_s": 1.8e-10, "cross_section_cm²": {"150 K": 1.4e-17, "450 K": 4.2e-17}, "its_activation_energy_near_300_K_eV": 0.03}}, "hole_capture": {"reaction": "Sr_Hf–Ti_Hf(-1) + h⁺ → Sr_Hf–Ti_Hf(0)", "centre": "attractive", "energy_released_eV": {"HSE06": 3.53, "DD-r²SCAN": 3.79, "HISS": 3.73, "r²SCAN": 0.76}, "barrier_rests_on_an_extended_curve_in": "r²SCAN", "Marcus's_barrier_eV": {"HSE06": 1.53, "DD-r²SCAN": 1.77, "HISS": 1.45}, "emitted_light_eV": {"HSE06": 2.52, "DD-r²SCAN": 2.75, "HISS": 2.6}, "its_width_at_0_K_eV": {"HSE06": 0.56, "DD-r²SCAN": 0.57, "HISS": 0.59}, "absorbed_light_that_frees_the_carrier_eV": {"HSE06": 4.57, "DD-r²SCAN": 4.86, "HISS": 4.9, "r²SCAN": 3.83}, "doubts_on_the_cross_section": "In HSE06 the capture releases over three times its relaxation energy, where one vibration gives far too little, and other routes usually take over. An attractive centre often captures much faster through its hydrogen-like states.", "direct_multiphonon_cross_section_at_300_K_cm²": {"HSE06": "under 1e-24", "DD-r²SCAN": "under 1e-24", "HISS": "under 1e-24"}, "in_HSE06": {"coupling_eV_per_u½Å": 0.0084, "coupling_taken_at": "Sr_Hf–Ti_Hf(0)", "Sommerfeld_factor_at_300_K": 9.0}}, "agreement_between_methods": {"the_level_lies": {"in the gap's upper half": "HSE06, DD-r²SCAN and HISS", "in the gap's lower half": "r²SCAN"}, "the_lower_barrier_on_the_curves_is": {"the electron's": "HSE06, DD-r²SCAN, HISS and r²SCAN"}, "the_electron's_capture_is": {"inverted": "HSE06, DD-r²SCAN, HISS and r²SCAN"}, "the_hole's_capture_is": {"inverted": "HSE06, DD-r²SCAN and HISS", "not inverted": "r²SCAN"}, "range_of_λ_among_the_hybrids_as_percent_of_its_mean": 12}, "atoms_in_HSE06": {"orbital_that_takes_the_carrier": "By Löwdin's projections at x = 0.5 and one k-point, which can make like atoms differ, it has 84% on Ti1 (mostly d), and 1% on the half of the atoms that is furthest from the defect.", "bonds_and_near_distances_that_change_most_Å_from_0_to_-1": ["O4–Ti1 1.833 → 2.002", "O6–Ti1 2.283 → 2.447", "Zr4–O4 2.247 → 2.150", "Zr3–O4 2.144 → 2.050", "Zr2–O3 2.215 → 2.134", "O3–Ti1 1.821 → 1.891"], "columns": "atom | place at x = 0, in Å from the defect's middle | move to x = 1, in Å | moments at x = 0 and 1, in μB | Bader charges likewise", "nearest_atoms": ["O1 | -0.06 0.90 -0.54 | 0.08 0.01 -0.02 | 0.00 0.01 | -0.72 -0.74", "Sr1 | 1.22 -1.50 0.29 | -0.03 0.02 0.01 | 0.00 0.00 | 1.62 1.61", "Ti1 | -1.66 0.65 0.67 | -0.01 0.05 -0.06 | 0.00 0.87 | 2.39 2.07", "O2 | -0.08 2.28 -0.93 | 0.03 0.02 -0.04 | 0.00 0.02 | -0.75 -0.77", "O3 | -2.07 -0.75 -0.42 | 0.02 -0.08 -0.02 | 0.00 0.00 | -1.28 -1.35", "O4 | -0.63 -0.13 1.96 | 0.00 0.00 0.14 | 0.00 0.02 | -1.30 -1.37", "O5 | -2.65 1.95 1.58 | -0.02 0.05 0.05 | 0.00 0.01 | -1.32 -1.37", "Zr1 | 1.14 1.02 -2.42 | 0.00 0.00 -0.01 | 0.00 0.00 | 2.70 2.70", "O6 | -3.15 -0.57 1.90 | -0.07 -0.05 0.05 | 0.00 0.01 | -1.39 -1.40", "O7 | -0.14 -2.83 1.65 | 0.00 -0.01 -0.01 | 0.00 0.00 | -1.37 -1.37", "O8 | 3.21 -0.59 -0.58 | 0.00 -0.01 0.01 | 0.00 0.00 | -1.37 -1.37", "O9 | -2.83 1.96 -0.94 | -0.02 0.01 -0.01 | 0.00 0.01 | -1.37 -1.38", "O10 | 1.98 -0.64 2.39 | 0.01 0.00 0.01 | 0.00 0.00 | -1.34 -1.35", "O11 | -0.32 -2.83 -1.07 | 0.01 -0.02 -0.01 | 0.00 0.00 | -1.38 -1.38", "Zr2 | -1.57 -1.76 -2.33 | -0.01 0.01 0.02 | 0.00 0.00 | 2.73 2.72", "Zr3 | -1.58 -1.84 2.85 | 0.01 0.04 -0.01 | 0.00 0.01 | 2.74 2.73", "Zr4 | 1.06 1.02 2.89 | -0.04 -0.02 -0.01 | 0.00 0.00 | 2.71 2.71"]}, "curves_in_HSE06": {"columns": "x | Q in u½Å | the cell's energy in eV above its own minimum, of Sr_Hf–Ti_Hf(0) | of Sr_Hf–Ti_Hf(-1). Brackets mark a point that the curve leaves out, as one charge's electrons are changing their state there or before it, and a dash one that wasn't obtained.", "points": ["-1.65 | -2.61 | 2.620 | –", "-1.24 | -1.96 | 1.419 | –", "-0.84 | -1.33 | 0.617 | (2.546)", "-0.43 | -0.67 | 0.152 | 1.544", "0.00 | 0.00 | 0.000 | 0.749", "0.25 | 0.40 | 0.049 | 0.416", "0.50 | 0.79 | 0.191 | 0.183", "0.75 | 1.19 | 0.419 | 0.045", "1.00 | 1.58 | 0.728 | 0.000", "1.44 | 2.28 | 1.453 | 0.134", "1.93 | 3.06 | 2.519 | 0.591", "2.45 | 3.87 | 3.887 | 1.392", "2.99 | 4.74 | 5.617 | 2.592"]}, "host_crystal": {"primitive_cell_Å": ["0.0000 5.0511 0.0000", "-0.0077 0.0000 5.0781", "5.2654 0.0000 -0.0080"], "supercell_matrix": [[-2, 1, -1], [1, -2, -1], [-1, -2, 1]], "nearest_image_Å": 12.5, "means_over_directions_in_r²SCAN": {"optical_permittivity": 4.88, "static_permittivity": 23.6, "mean_longitudinal_optical_phonon_meV": 83}, "masses_of_one_band_and_valley_in_HSE06": {"electron": {"density_of_states": 1.8, "harmonic_mean": 1.8}, "hole": {"density_of_states": 2.5, "harmonic_mean": 1.7}}}, "notes_on_the_results": {"notes_with_values_in_HSE06_unless_they_name_another_method": ["At the other charge's structure Sr_Hf–Ti_Hf(0) has a lower electronic state than the one whose values are given: by 0.35 eV in r²SCAN (net spin 2 μB).", "This Sr_Hf–Ti_Hf(-1) lies 1.82 eV above the lowest that was found at that charge, and so is metastable. The level between the two charges' lowest states is at 1.71 eV from the valence band's edge.", "Sr_Hf–Ti_Hf(-1) is never the lowest charge (a negative U), by at least 0.32 eV: 0 and -2 are equal at 1.39 eV from the valence band's edge.", "In r²SCAN an atom ended over 0.25 Å from its start, so the values are for another structure than HSE06's.", "In r²SCAN the relaxation energy of Sr_Hf–Ti_Hf(0) is from a calculated point that the curves leave out, where the carrier has partly spread. The extended curve passes above it, at 2.78 eV, since the spreading lowers that point and the extension can overshoot, so the hole's barrier is rough.", "In r²SCAN the carrier changes its orbital on the defect between the minima. The curves keep to one orbital, so barriers beyond that change are less sure."]}, "run_times": ["HSE06 relaxation and search for lower electronic states in our DFT code, 4 runs (144 atoms): 31 to 47 s each on one H100.", "HSE06 in our DFT code: both charges' relaxations, the points of both curves, and the searches for lower electronic states (144 atoms): 227 s on one H100.", "HSE06 relaxation of the perfect supercell, and band edges in the primitive cell, in our DFT code (144 atoms): 24 s on one H200.", "HSE06 electron–phonon couplings with the band edges in our DFT code (144 atoms): 158 s on one H100.", "DD-r²SCAN in our DFT code: both charges' relaxations, the points of both curves, and the searches for lower electronic states (144 atoms): 355 s on one H100.", "DD-r²SCAN relaxation of the perfect supercell, and band edges in the primitive cell, in our DFT code (144 atoms): 24 s on one H200.", "HISS in our DFT code: both charges' relaxations, the points of both curves, and the searches for lower electronic states (144 atoms): 333 s on one H100.", "HISS relaxation of the perfect supercell, and band edges in the primitive cell, in our DFT code (144 atoms): 34 s on one H200.", "r²SCAN in our DFT code: both charges' relaxations, the points of both curves, and the searches for lower electronic states (144 atoms): 1,379 s on 32 vCPUs (Intel Xeon 6975P-C).", "r²SCAN relaxation of the perfect supercell, and band edges in the primitive cell, in our DFT code (144 atoms): 17 s on 32 vCPUs (AMD EPYC)."]}